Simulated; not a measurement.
{"formula": "MgZnO2", "space_group": "I-42d", "property": "Seebeck coefficient against doping and temperature", "of": {"carriers": "electrons"}, "method": {"name": "Boltzmann equation at a constant relaxation time, on r²SCAN's bands with spin–orbit coupling", "program": "The DFT code and BoltzTraP2 26.3.1", "known_error": "In our only tests with gaps over 1 eV in r²SCAN, on three oxides and TiCoSb, whose gaps reach 2.2 eV, it fell short of all 14 measured coefficients, typically by a third."}, "notes": ["BoltzTraP2 interpolated the bands from 132 k-points that symmetry leaves distinct, and misses further points near the edges by about 1 meV.", "Each mass is that of one parabolic band with as many electrons and the same conductivity or Seebeck coefficient.", "The values without an axis are for grains of all orientations side by side.", "While one sign of carrier conducts, the coefficient depends on how the relaxation time changes with energy, and not on its length. The second set of values has scattering in proportion to the density of states, which in doped crystals missed measurements by more, nearly always falling short, and sometimes had the wrong sign.", "The highest power factor is sought among the dopings of 10¹⁷ to 10²¹ per cm³ that give the coefficient the carriers' own sign, and leave the Fermi level within 0.5 eV of the gap.", "Doping only moves the Fermi level in the static crystal's bands, which is crude at 10²¹ per cm³. Phonon drag and polarons are left out, and whether the crystal can be so doped or so heated isn't calculated.", "The remaining notes are on the crystal's structure and ground state.", "The gap in r²SCAN is typically 20 to 30% too narrow, by our tests."], "caution": "Some of these results are doubtful; see the notes after them.", "structure": {"cell": {"a": 4.541, "c": 9.161}, "sites": [["Mg", "4a", 0, 0, 0], ["Zn", "4b", 0, 0, 0.5], ["O", "8d", 0.2472, 0.25, 0.125]], "relaxed_in": "r²SCAN", "starting_structure": "a calculated one from the Alexandria database"}, "values": {"net_doping_per_cm3": [1e+18, 1e+19, 1e+20, 1e+21], "seebeck_coefficient_microvolt_per_K": {"300 K": [-342, -159, -44, null], "600 K": [-432, -240, -85, null], "900 K": [-487, -292, -121, null]}, "seebeck_coefficient_with_scattering_by_density_of_states_microvolt_per_K": {"300 K": [-292, -119, -25, null], "600 K": [-382, -193, -52, null], "900 K": [-434, -241, -79, null]}, "seebeck_coefficient_by_axis_microvolt_per_K": {"a": {"300 K": [-342, -159, -44, null], "600 K": [-432, -240, -86, null], "900 K": [-487, -292, -121, null]}, "c": {"300 K": [-342, -159, -44, null], "600 K": [-432, -240, -85, null], "900 K": [-486, -291, -121, null]}}, "conductivity_over_relaxation_time_1e18_per_ohm_m_s": {"300 K": [0.09, 0.88, 8.1, null], "600 K": [0.086, 0.86, 7.9, null], "900 K": [0.083, 0.83, 7.8, null]}, "conductivity_over_relaxation_time_by_axis_1e18_per_ohm_m_s": {"a": {"300 K": [0.09, 0.88, 8.1, null], "600 K": [0.086, 0.85, 7.9, null], "900 K": [0.083, 0.83, 7.8, null]}, "c": {"300 K": [0.09, 0.88, 8.1, null], "600 K": [0.086, 0.86, 7.9, null], "900 K": [0.083, 0.83, 7.8, null]}}, "fermi_level_above_the_conduction_band_bottom_eV": {"300 K": [-0.04, 0.04, 0.24, null], "600 K": [-0.13, 0.0, 0.23, null], "900 K": [-0.24, -0.06, 0.21, null]}, "conductivity_mass_in_electron_masses": {"300 K": [0.31, 0.32, 0.35, null], "600 K": [0.33, 0.33, 0.36, null], "900 K": [0.34, 0.34, 0.36, null]}, "seebeck_mass_in_electron_masses": {"300 K": [0.31, 0.31, 0.32, null], "600 K": [0.31, 0.31, 0.32, null], "900 K": [0.32, 0.32, 0.33, null]}, "highest_power_factor_over_relaxation_time_1e10_W_per_m_K2_s": {"300 K": 2.3, "600 K": 6.3, "900 K": 11}, "doping_at_that_power_factor_per_cm3": {"300 K": 1e+19, "600 K": 4e+19, "900 K": 8e+19}, "seebeck_coefficient_at_that_power_factor_microvolt_per_K": {"300 K": -133, "600 K": -133, "900 K": -133}, "gap_of_these_bands_eV": 2.57}, "ground_state": {"method": "r²SCAN", "program": "dft", "energy_above_hull_meV_per_atom": 69, "magnetic_order": "none"}, "notes_on_the_results": {"notes": ["The bands have a gap of 2.57 eV, against a gap of 2.57 eV without spin–orbit coupling.", "Within 0.3 eV of their bottom, the conduction bands have minima at Γ (one valley).", "A null Seebeck coefficient at one doping is where the Fermi level would lie over 0.5 eV beyond the gap, which wasn't calculated.", "The remaining notes are on the crystal's structure and ground state.", "Another structure of this formula, one from the Materials Project in space group R-3m, lies 19 meV per atom below the crystal."]}, "run_times": {"this_property": ["r²SCAN+SOC single point with band energies, 2 runs (8 atoms, 5×5×5 k-mesh): 7 s (bands at 48 k-points) and 12 s (bands at 88 k-points) on 16 vCPUs (AMD EPYC).", "r²SCAN+SOC single point with band energies (8 atoms, 5×5×5 k-mesh, bands at 20 k-points): 13 s on 4 vCPUs (AMD EPYC).", "BoltzTraP2, band interpolation and Boltzmann transport (8 atoms, 14 bands, 132 irreducible k-points): 11 s on 4 vCPUs (Intel Xeon).", "BoltzTraP2, band interpolation and search for valleys (8 atoms, 14 bands, 132 irreducible k-points): 3 s on 4 vCPUs (Intel Xeon).", "Together these used 6.9 vCPU-minutes."]}}